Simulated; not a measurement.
{"formula": "SrPd4Al8", "space_group": "I4/mmm", "property": "plasma frequency and Fermi velocity", "method": {"name": "r²SCAN", "program": "The DFT code and BoltzTraP2 26.3.1", "known_error": "In our tests on 28 metals, its plasma frequencies missed the measured ones by 13% in the median and were mostly too high, most of all in the magnets Fe and FeSn, at 1.7 and 2.6 times the measured."}, "notes": ["BoltzTraP2 interpolated the bands from 265 irreducible k-points. The sums over the Fermi surface are at 300 K, without spin–orbit coupling. The plasma frequency is Drude's, unscreened. All electrons are taken to have one mean free path λ, which isn't calculated. Correlations that make electrons heavier are left out."], "values": {"plasma_frequency_eV": 4.49, "rms_fermi_velocity_1e5_m_per_s": 7.39, "resistivity_times_mean_free_path_1e-16_ohm_m2": 18.9, "lowest_plasma_frequency_eV": 3.84, "highest_plasma_frequency_eV": 4.78, "resistivity_times_mean_free_path_along_best_axis_1e-16_ohm_m2": 17.2, "resistivity_times_mean_free_path_along_worst_axis_1e-16_ohm_m2": 23.4}, "structure": {"cell": {"a": 8.9, "c": 5.418}, "sites": [["Sr", "2a", 0, 0, 0], ["Pd", "8f", 0.25, 0.25, 0.25], ["Al", "8i", 0.3507, 0, 0], ["Al", "8j", 0.2736, 0.5, 0]], "relaxed_in": "r²SCAN", "starting_structure": "a calculated one from the Alexandria database"}, "ground_state": {"method": "r²SCAN", "program": "dft", "energy_above_hull_meV_per_atom": 38, "magnetic_order": "none"}, "notes_on_the_results": {"notes": ["The plasma frequency is 4.78 eV in the ab plane and 3.84 along c, with a root mean square of 4.49. On their own k-mesh, these sums have 0.23 states per eV and atom at the Fermi level.", "The resistivity times λ is 17.2 × 10⁻¹⁶ Ω m² in the ab plane and 23.4 along c, with a harmonic mean of 18.9."]}, "run_times": {"this_property": ["r²SCAN single point with band energies (13 atoms, 256 k-points, bands at 46 k-points): 21 s on 4 vCPUs (AMD EPYC).", "r²SCAN single point with band energies, 4 runs (13 atoms, 256 k-points): from 9 s to 14 s (both of those: bands at 320 k-points) on 16 vCPUs (AMD EPYC), summing to 42 s.", "BoltzTraP2, band interpolation and Boltzmann transport, 3 runs (13 atoms, 5 bands): from 7 s (46 irreducible k-points) to 8 s (120 irreducible k-points) on 4 vCPUs (Intel Xeon), summing to 22 s.", "Together these used 14 vCPU-minutes."]}}